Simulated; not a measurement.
{"series": "Ions by the loss of Cp from MoCp2(OH)ₙ, in the gas", "what_changes": "the number of OH ligands, n", "about": "These values are gathered from the members' own records, and the series may have further members that aren't given here. A pair of members is compared in the methods that have both. The methods disagree on it if two put it in opposite orders, each by more than any stated margin, and it's otherwise too close to tell if one is within that margin. Signs are counted likewise. A percentage is null where the mean size is within the margin. Agreement between methods doesn't show that they're right.", "quantities": [{"quantity": "the threshold at 0 K of dissociative attachment, with the electron on what is lost, in eV", "methods_and_checks": ["A threshold is the least energy that an electron has to bring for the parts at rest, with no barrier or resonance calculated, and a negative one means that the step gives out energy. Single points in PySCF, in a triple-zeta basis with diffuse functions (quadruple zeta for CCSD(T)), on ωB97X-D3(BJ) structures, with a shared spin–orbit shift and, unless the value is vertical, zero-point energy. A member may never have been made. Each ion has the lowest form that any start reached. Other isomers weren't searched for, and may lie lower. Thresholds of attachment aren't checked against measurements."], "members": [{"member": "e⁻ + MoCp2 → MoCp + Cp⁻", "ωB97M-V": 3.65, "PBE0-D3(BJ)": 3.58, "r²SCAN-D4": 3.45, "B2GP-PLYP-D3(BJ)": 3.86}, {"member": "e⁻ + MoCp2(OH) → MoCp(OH) + Cp⁻", "ωB97M-V": 1.44, "PBE0-D3(BJ)": 1.37, "r²SCAN-D4": 1.4, "B2GP-PLYP-D3(BJ)": 1.57}, {"member": "e⁻ + MoCp2(OH)2 → MoCp(OH)2 + Cp⁻", "note": "The methods disagree on the spin of MoCp(OH)2: the quartet is lower in PBE0-D3(BJ) and r²SCAN-D4, by up to 0.10 eV. The relaxed MoCp(OH)2 is taken as the doublet in every method.", "ωB97M-V": 0.54, "PBE0-D3(BJ)": 0.67, "r²SCAN-D4": 0.72, "B2GP-PLYP-D3(BJ)": 1.0}], "agreement": {"margin": 0.05, "all methods": {"on_each_member's_sign": {"agree": 3, "disagree": 0}, "on_each_pair's_order": {"agree": 3, "disagree": 0}}, "PBE0-D3(BJ) against ωB97M-V": {"on_each_member's_sign": {"agree": 3, "disagree": 0}, "on_each_pair's_order": {"agree": 3, "disagree": 0}, "mean_difference": -0.00333, "mean_absolute_difference_as_percent_of_the_mean_size": 4.8, "mean_absolute_difference_in_changes_between_members_as_percent_of_their_mean_size": 6.4}, "r²SCAN-D4 against ωB97M-V": {"on_each_member's_sign": {"agree": 3, "disagree": 0}, "on_each_pair's_order": {"agree": 3, "disagree": 0}, "mean_difference": -0.02, "mean_absolute_difference_as_percent_of_the_mean_size": 7.5, "mean_absolute_difference_in_changes_between_members_as_percent_of_their_mean_size": 12.2}, "B2GP-PLYP-D3(BJ) against ωB97M-V": {"on_each_member's_sign": {"agree": 3, "disagree": 0}, "on_each_pair's_order": {"agree": 3, "disagree": 0}, "mean_difference": 0.267, "mean_absolute_difference_as_percent_of_the_mean_size": 14.2, "mean_absolute_difference_in_changes_between_members_as_percent_of_their_mean_size": 10.6}}}, {"quantity": "the threshold at 0 K of dissociative ionisation, in eV", "methods_and_checks": ["A threshold is the least energy that an electron has to bring for the parts at rest, with no barrier or resonance calculated, and a negative one means that the step gives out energy. Single points in PySCF, in a triple-zeta basis with diffuse functions (quadruple zeta for CCSD(T)), on ωB97X-D3(BJ) structures, with a shared spin–orbit shift and, unless the value is vertical, zero-point energy. A member may never have been made. Each ion has the lowest form that any start reached. Other isomers weren't searched for, and may lie lower. The check that follows covers only the members that are marked as within it. On 16 measured thresholds of dissociative ionisation (of halomethanes, three hydrides and three carbonyls), ωB97M-V is off by a mean of 0.25 eV (2.1%), which passes the limit of 3% that was set beforehand, as do its trends."], "members": [{"member": "e⁻ + MoCp2 → MoCp⁺ + Cp + 2 e⁻", "ωB97M-V": 11.18, "PBE0-D3(BJ)": 11.1, "r²SCAN-D4": 11.06, "B2GP-PLYP-D3(BJ)": 11.33}, {"member": "e⁻ + MoCp2(OH) → MoCp(OH)⁺ + Cp + 2 e⁻", "ωB97M-V": 9.41, "PBE0-D3(BJ)": 9.17, "r²SCAN-D4": 9.14, "B2GP-PLYP-D3(BJ)": 9.56}, {"member": "e⁻ + MoCp2(OH)2 → MoCp(OH)2⁺ + Cp + 2 e⁻", "note": "The methods disagree on the spin of MoCp(OH)2⁺: the triplet is lower in r²SCAN-D4, by up to 0.03 eV. The relaxed MoCp(OH)2⁺ is taken as the singlet in every method.", "ωB97M-V": 8.55, "PBE0-D3(BJ)": 8.65, "r²SCAN-D4": 8.6, "B2GP-PLYP-D3(BJ)": 8.92}], "agreement": {"margin": 0.05, "all methods": {"on_each_member's_sign": {"agree": 3, "disagree": 0}, "on_each_pair's_order": {"agree": 3, "disagree": 0}}, "PBE0-D3(BJ) against ωB97M-V": {"on_each_member's_sign": {"agree": 3, "disagree": 0}, "on_each_pair's_order": {"agree": 3, "disagree": 0}, "mean_difference": -0.0733, "mean_absolute_difference_as_percent_of_the_mean_size": 1.4, "mean_absolute_difference_in_changes_between_members_as_percent_of_their_mean_size": 12.9}, "r²SCAN-D4 against ωB97M-V": {"on_each_member's_sign": {"agree": 3, "disagree": 0}, "on_each_pair's_order": {"agree": 3, "disagree": 0}, "mean_difference": -0.113, "mean_absolute_difference_as_percent_of_the_mean_size": 1.5, "mean_absolute_difference_in_changes_between_members_as_percent_of_their_mean_size": 12.2}, "B2GP-PLYP-D3(BJ) against ωB97M-V": {"on_each_member's_sign": {"agree": 3, "disagree": 0}, "on_each_pair's_order": {"agree": 3, "disagree": 0}, "mean_difference": 0.223, "mean_absolute_difference_as_percent_of_the_mean_size": 2.3, "mean_absolute_difference_in_changes_between_members_as_percent_of_their_mean_size": 8.4}}}, {"quantity": "the threshold at 0 K of dissociative attachment, with the electron on what remains, in eV", "methods_and_checks": ["A threshold is the least energy that an electron has to bring for the parts at rest, with no barrier or resonance calculated, and a negative one means that the step gives out energy. Single points in PySCF, in a triple-zeta basis with diffuse functions (quadruple zeta for CCSD(T)), on ωB97X-D3(BJ) structures, with a shared spin–orbit shift and, unless the value is vertical, zero-point energy. A member may never have been made. Each ion has the lowest form that any start reached. Other isomers weren't searched for, and may lie lower. Thresholds of attachment aren't checked against measurements."], "members": [{"member": "e⁻ + MoCp2 → MoCp⁻ + Cp", "ωB97M-V": 4.49, "PBE0-D3(BJ)": 4.34, "r²SCAN-D4": 4.07, "B2GP-PLYP-D3(BJ)": 4.75}, {"member": "e⁻ + MoCp2(OH) → MoCp(OH)⁻ + Cp", "note": "In the reference determinant of B2GP-PLYP-D3(BJ), MoCp(OH)⁻ is a mixture of spins (⟨S²⟩ is 1.63, against 0.75 for a pure doublet), which makes B2GP-PLYP-D3(BJ) less sure. In B2GP-PLYP-D3(BJ), MoCp(OH)⁻ slid away from the electronic state that it started in.", "ωB97M-V": 2.9, "PBE0-D3(BJ)": 2.91, "r²SCAN-D4": 2.83, "B2GP-PLYP-D3(BJ)": 3.49}, {"member": "e⁻ + MoCp2(OH)2 → MoCp(OH)2⁻ + Cp", "ωB97M-V": 1.54, "PBE0-D3(BJ)": 1.6, "r²SCAN-D4": 1.59, "B2GP-PLYP-D3(BJ)": 1.98}], "agreement": {"margin": 0.05, "all methods": {"on_each_member's_sign": {"agree": 3, "disagree": 0}, "on_each_pair's_order": {"agree": 3, "disagree": 0}}, "PBE0-D3(BJ) against ωB97M-V": {"on_each_member's_sign": {"agree": 3, "disagree": 0}, "on_each_pair's_order": {"agree": 3, "disagree": 0}, "mean_difference": -0.0267, "mean_absolute_difference_as_percent_of_the_mean_size": 2.5, "mean_absolute_difference_in_changes_between_members_as_percent_of_their_mean_size": 7.1}, "r²SCAN-D4 against ωB97M-V": {"on_each_member's_sign": {"agree": 3, "disagree": 0}, "on_each_pair's_order": {"agree": 3, "disagree": 0}, "mean_difference": -0.147, "mean_absolute_difference_as_percent_of_the_mean_size": 6.0, "mean_absolute_difference_in_changes_between_members_as_percent_of_their_mean_size": 15.9}, "B2GP-PLYP-D3(BJ) against ωB97M-V": {"on_each_member's_sign": {"agree": 3, "disagree": 0}, "on_each_pair's_order": {"agree": 3, "disagree": 0}, "mean_difference": 0.43, "mean_absolute_difference_as_percent_of_the_mean_size": 14.4, "mean_absolute_difference_in_changes_between_members_as_percent_of_their_mean_size": 11.2}}}]}